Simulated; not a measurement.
{"formula": "La2CoAl4Ge2", "space_group": "I4/mmm", "property": "magnetic moments under pressure", "method": {"name": "r²SCAN, from cells of slightly less and more volume with the shape and atoms relaxed, at 0 K", "program": "dft", "known_error": "In our tests of r²SCAN on three strongly magnetic metals, the net moment's fall with pressure was within 12% of the measured one in two of them, but three times too small in YFe₂, and in 29 crystals whose d ln m/d ln V was 1 or more, another meta-GGA found no magnetic order in half, and typically differed by a factor of two in the rest."}, "notes": ["The remaining notes are on the crystal's structure and ground state.", "r²SCAN puts the magnetic metals Cr, Fe and Co too low in energy beside many of their compounds, so one that has been made can seem unstable, most of all where that element is among its competing phases."], "caution": "The crystal's structure or ground state is in some doubt; see the notes after the results.", "structure": {"cell": {"a": 4.222, "c": 20.309}, "sites": [["La", "4e", 0, 0, 0.1833], ["Co", "2a", 0, 0, 0], ["Al", "8g", 0, 0.5, 0.0623], ["Ge", "4e", 0, 0, 0.3484]], "relaxed_in": "r²SCAN", "starting_structure": "a guess, made by putting other elements into another crystal's structure, and relaxing or resizing it with learned potentials"}, "values": {"log_moment_slope_with_log_volume": -0.61, "hydrostatic_bulk_modulus_GPa": 83.1}, "ground_state": {"method": "r²SCAN", "program": "dft", "energy_above_hull_meV_per_atom": 33, "magnetic_order": "ferromagnetic", "kind_of_order_is_decided_in_this_method": false}, "notes_on_the_results": {"notes": ["With 2% less and more volume (steps of 0.02 in ln V), and the shape and atoms relaxed, in the same magnetic order, the pressure changes by +1.74 and −1.59 GPa, which is a bulk modulus of 83.1 GPa. Each 1% of volume changes a by 0.32% and c by 0.37%.", "The integral of the spin density's size, which is 0.12 μB per atom, changes by +1.10% when squeezed and by −1.35% when stretched, so d ln m/d ln V is −0.61. The net moment changes by +0.017 and −0.019 μB per formula unit.", "The remaining notes are on the crystal's structure and ground state.", "The magnetic order is undecided, since a rougher run with opposed spins, which are slight within the atomic spheres, ended near or below parallel spins and wasn't followed up. DFT often gives a metal weak moments that the real one lacks, so this one's may not be real."]}, "run_times": {"this_property": ["r²SCAN relaxation in a fixed cell, 5 runs (9 atoms, 576 k-points, spin-polarised): from 16 s (2 steps) to 28 s (4 steps) on 16 vCPUs (AMD EPYC), summing to 2.0 min."]}}